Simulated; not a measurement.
{"formula": "InBO3", "space_group": "Pnma", "property": "effective masses", "method": {"name": "r²SCAN without spin–orbit coupling or phonons, as the bare bands' conductivity masses, averaged over each edge's carriers at 300 K", "program": "The DFT code and BoltzTraP2 26.3.1", "known_error": "We have no test on bands as narrow as its holes', whose masses depend strongly on the functional, and whose real carriers often hop as small polarons, while in our tests the electrons' masses of 12 semiconductors were 8% off HSE06's."}, "notes": ["A carrier's mass is the harmonic mean over directions.", "The distance to the next band is the least at one k-point, among the states within 0.1 eV of the edge.", "Coordinates of k are in the reciprocal axes of the conventional cell.", "The remaining notes are on the crystal's structure and ground state.", "The gap in r²SCAN is typically 20 to 30% too narrow, by our tests."], "structure": {"cell": {"a": 6.068, "b": 7.857, "c": 4.53}, "sites": [["In", "4a", 0, 0, 0], ["B", "4c", 0.1304, 0.25, 0.4903], ["O", "4c", 0.04, 0.25, 0.2134], ["O", "8d", 0.1805, 0.0981, 0.6282]], "relaxed_in": "r²SCAN", "starting_structure": "a calculated one from the Alexandria database"}, "values": {"electron_mass_mₑ": 0.45, "electron_masses_by_direction_mₑ": {"along b": 0.39, "along c": 0.43, "along a": 0.54}, "electron_density_of_states_mass_mₑ": 0.44, "effective_density_of_conduction_states_at_300_K_per_cm3": 7.4e+18, "conduction_bottom_at": "Γ", "distance_to_the_next_conduction_band_eV": 2.36, "hole_mass_mₑ": 5.3, "hole_masses_by_direction_mₑ": {"along b": 3.0, "along c": 5.2, "along a": 21}, "hole_density_of_states_mass_mₑ": 9.9, "effective_density_of_valence_states_at_300_K_per_cm3": 7.8e+20, "valence_top_at": "near k = (0, 0, 0.39)", "distance_to_the_next_valence_band_eV": 0.0}, "ground_state": {"method": "r²SCAN", "program": "dft", "energy_above_hull_meV_per_atom": 45, "magnetic_order": "none"}, "notes_on_the_results": {"notes": ["The remaining notes are on the crystal's structure and ground state.", "The crystal lies 45 meV per atom above another structure of this formula, a measured one (COD 2010257) in space group R-3c."]}, "run_times": {"this_property": ["r²SCAN single point with band energies, 6 runs (20 atoms, 54 k-points): from 8 s (bands at 54 k-points) to 14 s (bands at 285 k-points) on 16 vCPUs (AMD EPYC), summing to 59 s.", "r²SCAN single point with band energies (20 atoms, 54 k-points, bands at 1 k-point): 9 s on 4 vCPUs (AMD EPYC).", "BoltzTraP2, band interpolation and Boltzmann transport (20 atoms, 5 bands, 611 irreducible k-points): 20 s on 4 vCPUs (AMD EPYC).", "Together these used 18 vCPU-minutes."]}}